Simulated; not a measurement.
{"series": "Capture at the levels of F_O–Sc_Hf in Hf₀.₅Zr₀.₅O₂ in hafnia's polar orthorhombic form, with Hf and Zr in alternate (001) planes", "what_changes": "the charge", "about": "These values are gathered from the members' own records, and the series may have further members that aren't given here. A pair of members is compared in the methods that have both. The methods disagree on it if two put it in opposite orders, each by more than any stated margin, and it's otherwise too close to tell if one is within that margin. Signs are counted likewise. A percentage is null where the mean size is within the margin. Agreement between methods doesn't show that they're right.", "quantities": [{"quantity": "the level above the valence band, in eV", "methods_and_checks": ["DFT, in supercells of 120 to 224 sites, with the screened hybrid HSE06, r²SCAN with 1/ε∞ of exact exchange (DD-r²SCAN), the middle-range hybrid HISS and plain r²SCAN. Each has its own band edges and its own curves, along the line between the two charges' minima. A small v is a vacancy. HSE06's levels passed their lab check, missing 55 measured ones, mostly in Si, Ge and GaN, by 0.13 eV on average (10% of the gap), while HISS's and r²SCAN's failed it. HSE06's differences within a host missed by 0.14 eV, nearly their own mean size, its only three in oxides were about 0.4 eV too shallow, and no gate oxide or silicon nitride was checked."], "members": [{"member": "(+1/0)", "note": "It lies on site 2 of O's 4 kinds (2 Hf and 1 Zr at a mean 2.11 Å in the crystal). Its own record has further notes. It's outside the gap in r²SCAN. The search for starts, in HSE06 or r²SCAN, met a state well under its own lowest F_O–Sc_Hf(+1), at this charge or another, in which the host had rearranged further or another defect had formed. That state wasn't taken as a start.", "HSE06": 0.5, "DD-r²SCAN": 0.9, "HISS": 1.02, "r²SCAN": -0.14}, {"member": "(0/-1)", "note": "It lies on site 2 of O's 4 kinds (2 Hf and 1 Zr at a mean 2.11 Å in the crystal). -1 is never the stable charge. Its own record has further notes.", "HSE06": 5.46, "DD-r²SCAN": 5.86, "HISS": 6.15}, {"member": "(-1/-2)", "note": "It lies on site 2 of O's 4 kinds (2 Hf and 1 Zr at a mean 2.11 Å in the crystal). -1 is never the stable charge. Its own record has further notes.", "HSE06": 5.46, "DD-r²SCAN": 5.95, "HISS": 6.31}], "agreement": {"margin": 0.03, "all methods": {"on_each_pair's_order": {"disagree": 0}}, "DD-r²SCAN against HSE06": {"on_each_member's_sign": {"agree": 3, "disagree": 0}, "on_each_pair's_order": {"disagree": 0}, "mean_difference": 0.43, "mean_absolute_difference_as_percent_of_the_mean_size": 11.3, "mean_absolute_difference_in_changes_between_members_as_percent_of_their_mean_size": 1.8}, "HISS against HSE06": {"on_each_member's_sign": {"agree": 3, "disagree": 0}, "on_each_pair's_order": {"disagree": 0}, "mean_difference": 0.687, "mean_absolute_difference_as_percent_of_the_mean_size": 18.0, "mean_absolute_difference_in_changes_between_members_as_percent_of_their_mean_size": 6.7}}}, {"quantity": "the mean of the two charges' relaxation energies, in eV", "methods_and_checks": ["DFT, in supercells of 120 to 224 sites, with the screened hybrid HSE06, r²SCAN with 1/ε∞ of exact exchange (DD-r²SCAN), the middle-range hybrid HISS and plain r²SCAN. Each has its own band edges and its own curves, along the line between the two charges' minima. A small v is a vacancy. These missed their lab check: 20 in HSE06, mostly in GaN, were too large by 0.17 eV on average (53% of their mean), as an offset and not a factor, though changes within a host were good to 28%."], "members": [{"member": "(+1/0)", "note": "It lies on site 2 of O's 4 kinds (2 Hf and 1 Zr at a mean 2.11 Å in the crystal). Its own record has further notes. HSE06's, DD-r²SCAN's and r²SCAN's rest on an extended curve.", "HSE06": 1.18, "DD-r²SCAN": 1.29, "HISS": 1.42}, {"member": "(0/-1)", "note": "It lies on site 2 of O's 4 kinds (2 Hf and 1 Zr at a mean 2.11 Å in the crystal). -1 is never the stable charge. Its own record has further notes. HSE06's, DD-r²SCAN's and HISS's rest on an extended curve.", "HSE06": 0.86, "DD-r²SCAN": 0.93, "HISS": 0.94}, {"member": "(-1/-2)", "note": "It lies on site 2 of O's 4 kinds (2 Hf and 1 Zr at a mean 2.11 Å in the crystal). -1 is never the stable charge. Its own record has further notes. HSE06's rests on an extended curve.", "DD-r²SCAN": 1.04, "HISS": 1.19}]}, {"quantity": "the classical barrier to capturing an electron, in eV, where the level is in the gap and the curves give one under 2.5", "methods_and_checks": ["DFT, in supercells of 120 to 224 sites, with the screened hybrid HSE06, r²SCAN with 1/ε∞ of exact exchange (DD-r²SCAN), the middle-range hybrid HISS and plain r²SCAN. Each has its own band edges and its own curves, along the line between the two charges' minima. A small v is a vacancy. These missed their lab check: half of 16 in HSE06 were 0.12 to 2.3 eV where the measured activation energy is under 0.09, so a high one doesn't show that the real capture is slow."], "members": [{"member": "(+1/0)", "note": "It lies on site 2 of O's 4 kinds (2 Hf and 1 Zr at a mean 2.11 Å in the crystal). Its own record has further notes. HSE06's is over 2.5."}, {"member": "(0/-1)", "note": "It lies on site 2 of O's 4 kinds (2 Hf and 1 Zr at a mean 2.11 Å in the crystal). -1 is never the stable charge. Its own record has further notes. HSE06's and DD-r²SCAN's rest on an extended curve.", "DD-r²SCAN": 0.04, "HISS": 0.09}, {"member": "(-1/-2)", "note": "It lies on site 2 of O's 4 kinds (2 Hf and 1 Zr at a mean 2.11 Å in the crystal). -1 is never the stable charge. Its own record has further notes."}]}]}